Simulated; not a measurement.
{"formula": "LiCl", "space_group": "Fm-3m", "property": "the elastic constants, and the bulk, shear and Young's moduli", "method": {"name": "small strains, starting from the crystal as relaxed in BLYP", "program": "our DFT code", "run_in": "BLYP", "as_run": ["Our DFT code strained the relaxed crystal, in BLYP."], "in_general": "The cell is strained slightly along each independent direction, its atoms are relaxed, and the elastic constants are read from the stresses, in the ground state's own method and magnetic order. The moduli are Hill's means for a dense polycrystal at 0 K. They say how a perfect crystal gives at first, and nothing of when it yields or breaks. Our DFT code, VASP or ABINIT gives the forces and stresses, and our own scripts fit the constants to them. Outside our DFT code they also relax the atoms, and they correct VASP's stress for its cutoff."}, "notes": ["Our DFT code strained the relaxed crystal, in BLYP."], "values": {"bulk_modulus_in_GPa": 29, "shear_modulus_in_GPa": 16, "Young's_modulus_in_GPa": 41}, "structure": {"cell": {"a": 5.231}, "sites": [["Li", "4a", 0, 0, 0], ["Cl", "4b", 0.5, 0.5, 0.5]], "relaxed_in": "BLYP", "starting_structure": "a measured one from the Crystallography Open Database"}, "notes_on_the_results": {"notes": ["Elastic constants in GPa (atoms relaxed under strains of about 1%): C₁₁ = 41.1, C₁₂ = 23.0, C₄₄ = 24.3.", "A polycrystal, by Hill's mean: bulk modulus 29.0 GPa, shear modulus 16.4 GPa, Young's modulus 41.3 GPa, Poisson's ratio 0.26."]}, "run_times": {"this_calculation": ["Our DFT code, BLYP relaxation in a fixed cell for the elastic constants, 2 runs (2 atoms, 8×8×8 k-mesh, 1 step): 1 s each on 4 vCPUs (Intel Xeon)."]}}